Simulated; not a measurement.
{"formula": "CdRhTeO6", "space_group": "P-31c", "property": "relaxed structure and formation energy", "method": {"name": "r²SCAN", "program": "dft", "known_error": "On oxides and halides in our tests, it missed measured formation enthalpies by 0.07 eV per atom and volumes by 1% on average. Its competing phases and elements may have used any of our builds. Put on one zero, their energies agreed within 0.13 meV per atom in nine of ten, but about one magnetic run in fifty ended in another state."}, "notes": ["A learned potential took the relaxation's first steps, and DFT finished it. No distortion of lower symmetry was looked for, except any that an order of spins or orbitals brings, so the crystal may be unstable against one.", "The values with spin–orbit coupling rest on a further run, with no atom moved and the spins started along c. All the others leave it out.", "The hull is built from a list of measured and predicted phases of these elements, in the same method. Most of those were relaxed by a learned potential and then loosely by DFT, which in a few left the potential's cell as it was.", "In our tests the cohesive energies of 22 transition metals missed by 0.4 eV per atom on average, and a compound carries its elements' errors in proportion.", "The formation energy is relative to hcp Cd, fcc Rh, trigonal Te and O₂ molecules.", "Our list of phases has no other structure of this formula, so none was compared.", "The magnetic orders were compared without spin–orbit coupling, which is strong on Rh, and can change which is lowest.", "r²SCAN can choose the wrong magnetic order, or give one to a crystal that really has none."], "caution": "Some of these results are doubtful; see the notes after them.", "structure": {"cell": {"a": 5.18, "c": 9.615}, "sites": [["Cd", "2b", 0, 0, 0], ["Rh", "2c", "1/3", "2/3", 0.25], ["Te", "2d", "2/3", "1/3", 0.25], ["O", "12i", 0.0063, 0.3678, 0.6393]], "relaxed_in": "r²SCAN", "before_relaxation": {"source": "a calculated one from the Alexandria database", "space_group": "P-31c", "cell": {"a": 5.257, "c": 9.764}, "sites": [["Cd", "2b", 0, 0, 0], ["Rh", "2c", "1/3", "2/3", 0.25], ["Te", "2d", "2/3", "1/3", 0.25], ["O", "12i", 0.0052, 0.3678, 0.6392]]}}, "values": {"formation_energy_eV_per_atom": -1.093, "energy_above_hull_meV_per_atom": 19, "cohesive_energy_eV_per_atom": 3.96, "band_gap_eV": 0.22, "gap_is_direct": false, "least_direct_gap_eV": 0.27, "density_g_per_cm3": 6.52, "volume_Å3_per_atom": 12.41, "magnetic_order": "ferromagnetic", "kind_of_order_is_decided_in_this_method": true, "net_moment_μB_per_formula_unit": 1.0, "formation_energy_with_spin_orbit_eV_per_atom": -1.086, "band_gap_with_spin_orbit_eV": 0.21, "dimensions_of_bonding": 3, "is_polar": false, "nearest_neighbours_Å": {"Te–O": 1.94, "Rh–O": 1.99, "Cd–O": 2.32}, "neighbours": {"Cd": "6 O at 2.32 Å [CdO₆ octahedron]", "Rh": "6 O at 1.99 Å [RhO₆ octahedron, angles 80 to 94°]", "Te": "6 O at 1.94 Å [TeO₆ octahedron, angles 82 to 93°]", "O": "1 Te at 1.94 Å, 1 Rh at 1.99 Å (Te–O–Rh 99°) and 1 Cd at 2.32 Å"}, "shortest_distances_of_other_pairs_Å": {"Cd–Rh": 3.84}, "lowest_mixture_of_other_formulas": [{"formula": "CdTeO4", "space_group": "Pbcn", "share_of_atoms": 0.667, "formation_energy_eV_per_atom": -1.19, "structure_is_by_analogy": true}, {"formula": "RhO2", "space_group": "P4_2/mnm", "share_of_atoms": 0.333, "formation_energy_eV_per_atom": -0.956, "structure_is_from": "the Materials Project"}], "energy_above_that_mixture_meV_per_atom": 19}, "notes_on_the_results": {"notes": ["Through its 6 O, Cd shares corners with 6 Rh and 6 Te. Through its 6 O, Rh shares edges with 3 Te, and corners with 6 Cd. Through its 6 O, Te shares edges with 3 Rh, and corners with 6 Cd.", "A distortion to a lower symmetry strains the crystal by up to 1.0% and shifts atoms by up to 0.05 Å, which is averaged out in the structure that is given. Before that averaging, Rh has 6 O (2 at 1.94 and 4 at 2.01 Å).", "The band gap is indirect, from a point near k = (0.56, −0.28, 0.29) to Γ. Both edges of the gap belong to the minority spin. The least direct gap within one spin lies at a point near k = (0.54, −0.27, 0.17). Here k is in the reciprocal axes of the conventional cell.", "Spin–orbit coupling changes the gap by at most a third, and on average narrows the direct gaps by under a third of the least one, so the bands are taken not to be inverted by it.", "Without a U, the gap in r²SCAN of a compound with moments on an open d shell can be several times too narrow."]}, "run_times": {"relaxation_and_ground_state": ["The learned potential PET-MAD, first guess at the structure, which DFT may not use (18 atoms): 12 s on 4 vCPUs (Intel Xeon).", "r²SCAN single point, 5 runs (18 atoms): from 9 s (48 k-points, spin-polarised) to 40 s (150 k-points, spin-polarised, light settings) on 4 vCPUs (Intel Xeon), summing to 1.9 min.", "r²SCAN single point, 17 runs (spin-polarised): from 5 s (18 atoms, 108 k-points, light settings) to 3.5 min (36 atoms, 300 k-points) on 16 vCPUs, summing to 8.8 min.", "r²SCAN relaxation, 5 runs (spin-polarised): from 25 s (18 atoms, 180 k-points, 2 steps) to 2.9 min (36 atoms, 90 k-points, 7 steps) on 16 vCPUs (Intel Xeon), summing to 7.4 min.", "r²SCAN single point with band energies, 4 runs (18 atoms, spin-polarised): from 13 s (60 k-points, bands at 20 k-points) to 39 s (180 k-points, bands at 147 k-points) on 16 vCPUs (Intel Xeon), summing to 96 s.", "r²SCAN+SOC single point with band energies, 2 runs (18 atoms, 60 k-points): 61 s (bands at 20 k-points) and 77 s (with a search for the band edges over many further k-points) on 16 vCPUs (Intel Xeon).", "Together these used 5.5 vCPU-hours."]}}